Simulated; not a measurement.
{"formula": "Y2FeO5", "space_group": "Pnma", "property": "phonon spectrum", "method": {"name": "harmonic phonons by finite displacements in r²SCAN+U", "program": "The DFT code for the forces and phonopy 4.13 for the interpolation, with our own scripts for the force constants and sums", "known_error": "In our tests on crystals that r²SCAN makes magnetic metals, the highest optical frequency at Γ, without any longitudinal shift, was typically 4% from the measured one and at worst 19% (12 crystals), but it gave a stable ferromagnet (hcp Co) a large imaginary mode in two programs."}, "notes": ["The force constants are from frozen waves at 8 distinct wavevectors, on a superlattice that is at least 7 Å across.", "The electrons are smeared by 0.15 eV, which weakens any anomaly that comes from the Fermi surface.", "On a superlattice under 10 Å across the displacements may be off by 5% or more, since it has few of the long waves on which they rest.", "The sums over the modes are given whether or not the crystal survives to each temperature, and leave out anharmonicity, thermal expansion, the electrons' part and the spins' part.", "The k-points can move a metal's low modes far: in our tests a denser mesh raised one by half in one metal, and made a large imaginary one real in another.", "An instability that the Fermi surface causes between the calculated wavevectors could be missed, as could a weak one to a uniform strain.", "The Debye temperature is that of a Debye spectrum with the same mean frequency, and can lie far from the usual one, which rests on the sound waves.", "The dispersion's lines are in the reciprocal axes of the conventional cell, and run from Γ up to the wave that doubles the primitive cell. A point with * is interpolated, which is least sure for the lowest branches, and can make a real mode imaginary. On a superlattice under 10 Å across, a low mode with * can be off by half or more, as one was in our test of HfVGe. Only the lowest and the highest modes are listed, and … stands for the rest.", "Wavevectors q are in the reciprocal axes of the conventional cell.", "The remaining notes are on the crystal's structure and ground state.", "r²SCAN+U can choose the wrong magnetic order, or give one to a crystal that really has none."], "caution": "Some of these results are doubtful; see the notes after them.", "structure": {"cell": {"a": 10.354, "b": 3.661, "c": 11.143}, "sites": [["Y", "4c", 0.0967, 0.25, 0.2176], ["Y", "4c", 0.1358, 0.25, 0.5577], ["Fe", "4c", 0.1919, 0.25, 0.875], ["O", "4c", 0.0205, 0.25, 0.8337], ["O", "4c", 0.214, 0.25, 0.0371], ["O", "4c", 0.2485, 0.25, 0.379], ["O", "4c", 0.2639, 0.25, 0.7247], ["O", "4c", 0.4853, 0.25, 0.1026]], "relaxed_in": "r²SCAN+U (U = 2.5 eV on Fe)", "starting_structure": "a calculated one from the Alexandria database"}, "values": {"has_imaginary_modes": false, "highest_frequency_cm-1": 727, "optical_frequencies_at_gamma_cm-1": [78, 84, 88, 96, 101, 101, 104, 123, 125, 128, 129, 131, 134, 136, 137, 149, 155, 157, 159, 167, 168, 170, 179, 180, 200, 201, 208, 212, 213, 219, 223, 233, 241, 247, 254, 256, 257, 272, 273, 273, 275, 312, 318, 322, 324, 324, 330, 333, 335, 336, 351, 357, 359, 365, 368, 368, 383, 385, 386, 387, 392, 393, 395, 400, 407, 409, 417, 427, 432, 441, 446, 450, 454, 486, 486, 493, 508, 531, 534, 535, 541, 543, 544, 573, 573, 603, 604, 621, 647, 679, 691, 719, 727], "frequencies_at_zone_boundary_cm-1": {"q = (0, 0, 1/2)": [49, 49, 59, 59, 83, 83, 102, 102, 109, 109, 115, 115, 126, 126, 129, 129, 136, 136, 152, 152, 161, 161, 175, 175, 178, 178, 184, 184, 197, 197, 212, 212, 220, 220, 231, 231, 253, 253, 266, 266, 268, 268, 277, 277, 323, 323, 323, 323, 327, 327, 333, 333, 340, 340, 362, 362, 364, 364, 377, 377, 391, 391, 392, 392, 396, 396, 399, 399, 405, 405, 431, 431, 446, 446, 452, 452, 484, 484, 504, 504, 538, 538, 540, 540, 543, 543, 551, 551, 618, 618, 636, 636, 701, 701, 711, 711], "q = (1/2, 0, 0)": [52, 52, 57, 57, 83, 83, 102, 102, 106, 106, 110, 110, 121, 121, 142, 142, 144, 144, 154, 154, 162, 162, 164, 164, 174, 174, 175, 175, 199, 199, 208, 208, 225, 225, 242, 242, 257, 257, 261, 261, 267, 267, 285, 285, 312, 312, 321, 321, 330, 330, 333, 333, 347, 347, 359, 359, 367, 367, 370, 370, 383, 383, 388, 388, 395, 395, 408, 408, 409, 409, 430, 430, 442, 442, 455, 455, 487, 487, 499, 499, 534, 534, 538, 538, 543, 543, 573, 573, 602, 602, 635, 635, 684, 684, 725, 725], "q = (1/2, 0, 1/2)": [61, 61, 70, 70, 78, 78, 92, 92, 108, 108, 131, 131, 131, 131, 135, 135, 142, 142, 149, 149, 163, 163, 165, 165, 172, 172, 173, 173, 191, 191, 203, 203, 238, 238, 238, 238, 252, 252, 258, 258, 268, 268, 288, 288, 315, 315, 322, 322, 328, 328, 334, 334, 347, 347, 362, 362, 365, 365, 370, 370, 389, 389, 390, 390, 396, 396, 399, 399, 407, 407, 430, 430, 447, 447, 454, 454, 487, 487, 499, 499, 538, 538, 539, 539, 544, 544, 550, 550, 620, 620, 632, 632, 701, 701, 714, 714], "q = (0, 1/2, 1/2)": [99, 99, 116, 116, 124, 124, 140, 140, 147, 147, 149, 149, 157, 157, 161, 161, 177, 177, 179, 179, 192, 192, 197, 197, 228, 228, 233, 233, 235, 235, 239, 239, 249, 249, 257, 257, 275, 275, 291, 291, 291, 291, 295, 295, 305, 305, 317, 317, 321, 321, 325, 325, 334, 334, 336, 336, 372, 372, 383, 383, 388, 388, 410, 410, 421, 421, 433, 433, 444, 444, 452, 452, 455, 455, 470, 470, 483, 483, 486, 486, 538, 538, 542, 542, 588, 588, 610, 610, 628, 628, 629, 629, 640, 640, 649, 649], "q = (0, 1/2, 0)": [102, 102, 109, 109, 121, 121, 142, 142, 146, 146, 149, 149, 154, 154, 159, 159, 177, 177, 184, 184, 194, 194, 197, 197, 220, 220, 230, 230, 233, 233, 241, 241, 248, 248, 262, 262, 274, 274, 275, 275, 301, 301, 304, 304, 310, 310, 313, 313, 325, 325, 327, 327, 332, 332, 339, 339, 374, 374, 380, 380, 389, 389, 408, 408, 414, 414, 431, 431, 443, 443, 452, 452, 458, 458, 461, 461, 491, 491, 514, 514, 524, 524, 530, 530, 588, 588, 608, 608, 629, 629, 631, 631, 640, 640, 650, 650], "q = (1/2, 1/2, 0)": [108, 108, 108, 108, 129, 129, 129, 129, 148, 148, 148, 148, 153, 153, 153, 153, 179, 179, 179, 179, 198, 198, 198, 198, 227, 227, 227, 227, 240, 240, 240, 240, 248, 248, 248, 248, 278, 278, 278, 278, 302, 302, 302, 302, 311, 311, 311, 311, 326, 326, 326, 326, 339, 339, 339, 339, 378, 378, 378, 378, 392, 392, 392, 392, 423, 423, 423, 423, 448, 448, 448, 448, 462, 462, 462, 462, 504, 504, 504, 504, 527, 527, 527, 527, 596, 596, 596, 596, 630, 630, 630, 630, 646, 646, 646, 646], "q = (1/2, 1/2, 1/2)": [108, 108, 108, 108, 131, 131, 131, 131, 148, 148, 148, 148, 155, 155, 155, 155, 178, 178, 178, 178, 197, 197, 197, 197, 232, 232, 232, 232, 240, 240, 240, 240, 247, 247, 247, 247, 284, 284, 284, 284, 295, 295, 295, 295, 311, 311, 311, 311, 322, 322, 322, 322, 340, 340, 340, 340, 377, 377, 377, 377, 393, 393, 393, 393, 429, 429, 429, 429, 448, 448, 448, 448, 465, 465, 465, 465, 486, 486, 486, 486, 540, 540, 540, 540, 597, 597, 597, 597, 630, 630, 630, 630, 645, 645, 645, 645]}, "dispersion_cm-1": {"(ζ, 0, 0)": {"ζ = 0": [0, 0, 0, 78, 84, 88, 96, 101, 101, 104, 123, 125, 128, 129, 131, 134, 136, "…", 647, 679, 691, 719, 727], "ζ = 1/4*": [27, 29, 50, 75, 81, 82, 88, 103, 106, 108, 109, 125, 126, 128, 135, "…", 644, 681, 688, 721, 727], "ζ = 1/2": [52, 52, 57, 57, 83, 83, 102, 102, 106, 106, 110, 110, 121, 121, 142, 142, 144, 144, 154, 154, 162, 162, 164, 164, 174, 174, 175, 175, 199, 199, "…", 573, 573, 602, 602, 635, 635, 684, 684, 725, 725]}, "(0, ζ, 0)": {"ζ = 0": [0, 0, 0, 78, 84, 88, 96, 101, 101, 104, 123, 125, 128, 129, 131, 134, 136, "…", 647, 679, 691, 719, 727], "ζ = 1/4*": [72, 86, 91, 96, 103, 103, 114, 122, 129, 132, 133, 134, 142, 147, 151, "…", 634, 657, 662, 689, 698], "ζ = 1/2": [102, 102, 109, 109, 121, 121, 142, 142, 146, 146, 149, 149, 154, 154, 159, 159, 177, 177, 184, 184, 194, 194, 197, 197, 220, 220, 230, 230, 233, 233, "…", 608, 608, 629, 629, 631, 631, 640, 640, 650, 650]}, "(0, 0, ζ)": {"ζ = 0": [0, 0, 0, 78, 84, 88, 96, 101, 101, 104, 123, 125, 128, 129, 131, 134, 136, "…", 647, 679, 691, 719, 727], "ζ = 1/4*": [25, 30, 49, 70, 82, 85, 92, 104, 104, 110, 117, 123, 124, 129, 130, "…", 644, 686, 697, 714, 723], "ζ = 1/2": [49, 49, 59, 59, 83, 83, 102, 102, 109, 109, 115, 115, 126, 126, 129, 129, 136, 136, 152, 152, 161, 161, 175, 175, 178, 178, 184, 184, 197, 197, "…", 551, 551, 618, 618, 636, 636, 701, 701, 711, 711]}}, "density_of_states": {"bin_width_cm-1": 40, "percent_of_modes": [0, 2, 6, 9, 9, 8, 9, 6, 8, 10, 5, 7, 4, 4, 3, 5, 2, 2, 0]}, "mean_frequency_cm-1": 334, "mean_frequency_by_element_cm-1": {"Y": 178, "Fe": 303, "O": 402}, "debye_temperature_of_the_mean_frequency_K": 640, "widest_gap_cm-1": 0, "zero_point_energy_meV_per_atom": 62.0, "vibrational_free_energy_meV_per_atom": {"50 K": 62, "100 K": 61, "200 K": 52, "298 K": 36, "600 K": -52, "1000 K": -224}, "vibrational_entropy_J_per_K_mol_atoms": {"50 K": 0.9, "100 K": 4.3, "200 K": 12.4, "298 K": 19.6, "600 K": 34.9, "1000 K": 47.1}, "isochoric_heat_capacity_J_per_K_mol_atoms": {"50 K": 2.4, "100 K": 7.8, "200 K": 15.8, "298 K": 19.7, "600 K": 23.4, "1000 K": 24.4}, "isochoric_specific_heat_at_298_K_J_per_g_K": 0.504, "mean_on_site_force_constant_N_per_m": {"Y": 196, "Fe": 383, "O": 172}, "rms_displacement_along_one_axis_at_298_K_Å": {"Y": 0.069, "Fe": 0.063, "O": 0.083}, "rms_displacement_along_one_axis_at_0_K_Å": {"Y": 0.036, "Fe": 0.037, "O": 0.057}, "rms_displacement_by_axis_at_298_K_Å": {"Y": {"a": 0.071, "b": 0.063, "c": 0.071}, "Fe": {"a": 0.066, "b": 0.065, "c": 0.059}, "O": {"a": 0.088, "b": 0.075, "c": 0.086}}}, "ground_state": {"method": "r²SCAN+U", "program": "dft", "energy_above_hull_meV_per_atom": 57, "magnetic_order": "ferromagnetic", "kind_of_order_is_decided_in_this_method": false}, "notes_on_the_results": {"notes": ["The zone's boundary is listed only where a wave doubles the cell. The softest mode there has 55% of its kinetic energy on Y, 26% on O and 19% on Fe, and moves the atoms mostly along a.", "The spectrum has no gap wider than 6 cm⁻¹.", "It's calculated as a metal, without LO–TO splitting, so if the real crystal has a gap, the top of each band of modes may be too low.", "The forces are those of its calculated ferromagnetic order at 0 K.", "The remaining notes are on the crystal's structure and ground state.", "The magnetic order is undecided, since the lowest states are too close to rank with confidence.", "The ground state's Fermi level lies about 1.6 eV below a gap of about 0.6 eV, with 4 holes between them for every 32 atoms.", "The crystal comes out as a metal with its U, which suits insulators: a U favours moments, and an order of charges or orbitals that would open a gap can be missed."]}, "run_times": {"this_property": ["r²SCAN+U single point, 129 runs (spin-polarised): from 41 s (32 atoms, 96 k-points) to 5.5 min (64 atoms, 48 k-points) on 16 vCPUs, summing to 5.5 h.", "phonopy, phonon spectrum and thermal properties from given force constants (32 atoms): 3 s on 4 vCPUs (Intel Xeon).", "phonopy, phonon density of states from given force constants (32 atoms): 4 s on 4 vCPUs (Intel Xeon).", "phonopy, phonon dispersion from given force constants (32 atoms): 2 s on 4 vCPUs (Intel Xeon).", "Together these used 87 vCPU-hours."]}}